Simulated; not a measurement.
{"formula": "MgNiGe", "space_group": "I4/mmm", "property": "optical response and colour of a metal", "method": {"name": "r²SCAN", "program": "dft", "known_error": "In our tests on 21 metals, its reflectance near 633 nm missed the measured one by 4 percentage points in the median, but by 19 to 28 in copper, TiN and AuAl₂, and in an earlier test by 38 in VN."}, "notes": ["The spectrum is that of independent particles, without local fields or spin–orbit coupling. The free electrons' damping isn't calculated, but taken as 0.1 eV. The transitions between bands are smeared by 0.1 eV, and their lifetimes, which would smooth peaks and dips, are left out.", "A reflectance is a flat surface's at normal incidence, and the colour is that of its mirror reflection in daylight. They and ε are means over polarisations. The film is free-standing and has that mean ε, and the sunlight is AM1.5G. The sphere is far smaller than the wavelength, and a value for a range is a mean over photon energy. The dip is the lowest clear local minimum from 390 to 750 nm, and its place is only rough.", "These are the figures of the magnetic order that is given, and can change much with that order. The plasma energy and colour can be far off if the moments are false.", "The lowest plasmon is taken as the first energy at which ε₁ rises through zero with an ε₂ under 2, or under 5 if that zero is sharp. The strongest peak of energy loss can lie far higher. Over 8 eV ε₁ often grazes zero, so the plasmon can be many eV wide, and another zero could have counted. Its energy hasn't been tested against measurement."], "caution": "The crystal's structure or ground state is in some doubt; see the notes after the results.", "structure": {"cell": {"a": 3.932, "c": 12.072}, "sites": [["Mg", "4e", 0, 0, 0.1532], ["Ni", "4c", 0, 0.5, 0], ["Ge", "4e", 0, 0, 0.382]], "relaxed_in": "r²SCAN", "starting_structure": "a calculated one from the Alexandria database"}, "values": {"unscreened_plasma_energy_of_free_electrons_eV": 4.74, "least_unscreened_plasma_energy_over_polarisations_eV": 2.81, "polarisation_of_plasmon_and_onset": "across c", "lowest_plasmon_eV": 16.32, "interband_onset_eV": null, "reflectance_percent": {"450 nm": 44, "550 nm": 52, "633 nm": 50, "650 nm": 51}, "permittivity_at_633_nm": {"ε1": -1.8, "ε2": 13}, "dip_in_reflectance": {"wavelength_nm": 400, "reflectance_percent": 35}, "interband_ε2": {"0.5 eV": 59, "0.75 eV": 26, "1 eV": 20, "1.25 eV": 17, "1.5 eV": 19, "2 eV": 13, "3 eV": 8.4, "5 eV": 10}, "plasmonic_quality_−ε1/ε2_at_633_nm": 0.14, "colour_CIELAB": {"L*": 76, "a*": -3, "b*": 7, "C*": 8}, "sunlight_absorbed_by_an_opaque_piece_percent": 42, "daylight_through_a_10_nm_film_percent": 34, "width_of_hyperbolic_range_eV": 0.0, "absorption_of_a_small_sphere_in_water_um2_per_um3": {"400 to 700 nm": 23, "700 to 1350 nm": 6.6}, "mean_interband_ε2_from_800_to_2500_nm": 24}, "ground_state": {"method": "r²SCAN", "program": "dft", "energy_above_hull_meV_per_atom": 29, "magnetic_order": "ferromagnetic", "kind_of_order_is_decided_in_this_method": false}, "notes_on_the_results": {"notes": ["The free electrons' plasma energy is 4.74 eV (5.5 across c and 2.8 along c). The plasmon is given for light polarised across c, where the crystal conducts best. That polarisation's ε₁ first rises through zero at 3.03 eV, but with an ε₂ of 6.5 that is too damped to count as a plasmon. The lowest zero that is sharp, or has little loss, is the plasmon at 16.32 eV.", "Up to 8 eV, the mean ε₂ of the transitions between bands has a local peak of 11 at 4.3 eV. For light polarised across c, the ε₂ of the transitions between bands is already over 1 at 0.3 eV, the lowest energy that is looked at, so no onset is given. A clear window, in which it stays under 1 just above the plasmon, is looked for only where the plasmon lies under 5 eV.", "At 633 nm, by axis, ε is −4.0 + 14i across c and 2.5 + 12i along c. Depending on the polarisation, it reflects 54% across c and 42% along c, a contrast of 12 points.", "Between 0.5 and 5 eV, a small sphere of it in water absorbs with its most prominent peak at 2.92 eV, where its cross-section for each volume is 33 μm² per μm³ and ε is −1.1 + 6.8i for the polarisation that absorbs most. By 5 eV that cross-section has risen further, to 46. The sphere's plasmon needs ε₁ near −3.5 and a small ε₂.", "From 1.86 eV to 3.02 eV, ε₁ is negative for one polarisation and positive for another, and that is the widest of several such stretches. But to count as hyperbolic it has to be larger in size than ε₂ in both, and no such range is 0.05 eV wide. Within that stretch it comes nearest at 2.68 eV, where ε is −3.2 + 8.5i across c and 5.4 + 10i along c.", "The remaining notes are on the crystal's structure and ground state.", "The crystal lies 29 meV per atom above another structure of this formula, a measured one (COD 4335168) in space group Pnma.", "The magnetic order is undecided, since the lowest states are too close to rank with confidence. DFT often gives a metal weak moments that the real one lacks, so this one's may not be real."]}, "run_times": {"this_property": ["r²SCAN single point with independent-particle optics (6 atoms, 972 k-points, 486-point k-mesh for the optics, 83 bands, k·p interpolation between the k-points, spin-polarised): 2.3 min on 4 vCPUs (Intel Xeon)."]}}